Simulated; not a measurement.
{"formula": "BaCd(CO3)2", "space_group": "R-3", "property": "effective masses", "method": {"name": "r²SCAN without spin–orbit coupling or phonons, as the bare bands' conductivity masses, averaged over each edge's carriers at 300 K", "program": "The DFT code and BoltzTraP2 26.3.1", "known_error": "We have no test on bands as narrow as its holes', whose masses depend strongly on the functional, and whose real carriers often hop as small polarons, while in our tests the electrons' masses of 12 semiconductors were 8% off HSE06's."}, "notes": ["A carrier's mass is the harmonic mean over directions.", "The distance to the next band is the least at one k-point, among the states within 0.1 eV of the edge.", "Coordinates of k are in the reciprocal axes of the conventional cell.", "The remaining notes are on the crystal's structure and ground state.", "The gap in r²SCAN is typically 20 to 30% too narrow, by our tests."], "values": {"electron_mass_mₑ": 0.85, "electron_masses_by_direction_mₑ": {"in the ab plane": 0.57, "along c": 46}, "electron_density_of_states_mass_mₑ": 1.7, "effective_density_of_conduction_states_at_300_K_per_cm3": 5.6e+19, "conduction_bottom_at": "Γ", "distance_to_the_next_conduction_band_eV": 1.11, "hole_mass_mₑ": 4.2, "hole_masses_by_direction_mₑ": {"in the ab plane": 3.6, "along c": 6.2}, "hole_density_of_states_mass_mₑ": 8.0, "effective_density_of_valence_states_at_300_K_per_cm3": 5.7e+20, "valence_top_at": "zone-boundary point k = (0.5, 0, 0.5)", "distance_to_the_next_valence_band_eV": 0.15}, "structure": {"cell": {"a": 5.176, "c": 17.956}, "sites": [["Ba", "3a", 0, 0, 0], ["Cd", "3b", 0, 0, 0.5], ["C", "6c", 0, 0, 0.2423], ["O", "18f", 0.0605, 0.2732, 0.2441]], "relaxed_in": "r²SCAN", "starting_structure": "a calculated one, made by putting other elements into a structure from the Materials Project or the Crystallography Open Database and relaxing it with the learned potential PET-OMat"}, "ground_state": {"method": "r²SCAN", "program": "dft", "energy_above_hull_meV_per_atom": 31, "magnetic_order": "none"}, "run_times": {"this_property": ["r²SCAN single point with band energies (10 atoms, 81 k-points, bands at 74 k-points): 19 s on 4 vCPUs (Intel Xeon).", "r²SCAN single point with band energies, 4 runs (10 atoms, 81 k-points): from 8 s (bands at 257 k-points) to 11 s (bands at 294 k-points) on 16 vCPUs, summing to 39 s.", "BoltzTraP2, band interpolation and Boltzmann transport (10 atoms, 3 bands, 585 irreducible k-points): 7 s on 4 vCPUs (AMD EPYC).", "Together these used 12 vCPU-minutes."]}}